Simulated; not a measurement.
{"material": "amorphous Ge₈In₅Se₈₇", "family": "infrared chalcogenide glasses", "design": {"base": "Se", "second": "Ge", "second_percent": 8, "third": "In", "third_percent": 5, "fourth": null, "fourth_percent": 0}, "nominal_atomic_percent": {"Ge": 8.0, "In": 5.0, "Se": 87.0}, "method": "One cell of this glass, which learned potentials quenched from the melt and DFT then relaxed. One cell's values scatter about the glass's. The melts were cooled under a load, which was chosen to bring six trial glasses near their measured densities. So fast a quench leaves more disorder than a real glass has, and the composition may really crystallise or unmix. VASP then calculated the cells in r²SCAN+rVV10 at one k-point, without spin. A cell counts as relaxed if no force is over 0.15 eV/Å. A learned potential proposes how the ions follow a strain or a field, and directions in which it slides are pinned. That can leave one cell's modulus a fifth too high. The moduli are Voigt's averages, an upper bound. Neighbours are counted within 0.4 Å of the sum of their covalent radii but not across four-membered rings, and their means are over the atoms. The mean bond length averages each kind of bond's median. The formation energy is from the elements' crystals and molecules, whose runs had their own cutoff and k-meshes, with no correction. The electrons' responses are plain r²SCAN's. The spectrum is of independent electrons on a finer mesh, with the empty bands raised by HSE06's shift. Tauc's line is fitted where α is 100,000 to 400,000 per cm. The index is at 1550 nm, from that spectrum alone. The index leaves out the defects' absorption, below the Tauc gap or under 0.25 eV in r²SCAN. A nearly gapless cell's index can be a fifth from the others'.", "check_against_measurements": {"summary": "Against measurements on chalcogenide films and glasses, this method's mean error, and its root-mean-square error in a change, were: density 3% low and 4% (32 cases, and 1 with no value); Young's modulus 14% low and 20% (32 cases); index 7% high and 11% (18 cases); dielectric constant κ 4% high and 24% (8 cases, and 2 with no value); Tauc gap 22% low and 29% (27 cases). Over amorphous materials of all sorts, they were 1% high and 2% for 50 bond lengths, and 1% high and 13% for 53 coordination numbers. Between like materials the Tauc gap did no better than predicting no change. There were too few cases to judge dielectric constant κ. No formation energy or thermal conductivity was compared.", "properties": {"density": {"bar": "met", "least_change_taken_as_resolved": "10%"}, "Young's modulus": {"bar": "missed, with an error in a change of 20%, against a bar of 13% and 44% for predicting no change", "least_change_taken_as_resolved": "22%"}, "refractive index": {"bar": "missed, with an error in a change of 11%, against a bar of 3.5% and 22% for predicting no change", "least_change_taken_as_resolved": "13%"}, "mean bond length": {"bar": "missed, with an error in a change of 2.7% among films, against a bar of 2% and 22% for predicting no change", "least_change_taken_as_resolved": "4%"}, "mean coordination number": {"bar": "missed, with an error in a change of 13% (15% among films), against a bar of 10% and 69% for predicting no change", "least_change_taken_as_resolved": "17%"}}, "failed": {"Tauc gap, between like materials": "an error in a change of 29%, against a bar of 9% and 24% for predicting no change"}}, "atoms_in_the_cell": {"Ge": 8, "In": 6, "Se": 89}, "density_g_per_cm3": 4.362, "mean_coordination": 2.311, "mean_bond_length_angstrom": 2.422, "formation_energy_ev_per_atom": -0.068, "failures": ["It gave no elastic constants. They came out unstable, which this method's noise can cause."], "structure_from_the_learned_potential": {"cubic_cell_side_angstrom": 14.737, "positions_angstrom": {"Ge": [[0.456, 5.761, 7.545], [12.72, 0.657, 2.398], [12.358, 4.207, 0.602], [4.41, 8.388, 14.601], [1.65, 14.443, 3.166], [8.747, 10.072, 9.969], [12.221, 7.196, 13.389], [6.103, 0.207, 14.571]], "In": [[3.468, 2.87, 2.468], [5.146, 9.021, 10.936], [2.462, 5.528, 0.37], [3.438, 4.216, 6.68], [0.979, 5.505, 3.943], [4.894, 3.545, 13.466]], "Se": [[2.909, 10.277, 10.43], [13.19, 8.494, 11.659], [7.211, 4.148, 12.527], [8.877, 12.801, 2.57], [4.509, 8.883, 4.121], [5.025, 13.311, 1.191], [1.857, 11.749, 0.754], [4.087, 13.315, 10.762], [7.52, 6.554, 9.723], [6.7, 8.783, 5.19], [4.497, 12.773, 8.513], [2.059, 14.512, 10.566], [4.481, 10.647, 13.774], [9.767, 9.568, 13.738], [8.255, 4.812, 2.772], [8.011, 11.253, 8.014], [14.539, 1.074, 3.87], [13.52, 10.12, 7.904], [2.284, 5.174, 8.821], [14.245, 13.367, 13.109], [0.129, 11.29, 14.031], [2.791, 0.599, 1.311], [0.729, 8.021, 12.262], [9.316, 6.598, 1.596], [1.787, 8.21, 10.218], [11.503, 8.703, 0.356], [0.709, 12.3, 2.763], [5.362, 2.716, 4.234], [11.258, 3.415, 7.102], [4.85, 4.636, 1.053], [3.306, 14.265, 4.964], [2.584, 4.672, 12.554], [13.993, 3.769, 11.475], [4.809, 7.067, 12.706], [7.706, 13.673, 13.334], [10.155, 9.126, 5.89], [8.928, 0.924, 8.272], [10.917, 11.0, 10.528], [4.632, 11.136, 3.654], [5.66, 4.263, 9.614], [8.786, 10.457, 2.645], [7.39, 14.686, 6.849], [11.609, 2.776, 9.271], [3.287, 12.022, 5.484], [14.69, 3.935, 5.913], [10.95, 14.041, 5.16], [13.574, 6.778, 3.119], [12.447, 14.433, 6.911], [10.885, 1.243, 3.811], [1.088, 3.869, 1.856], [0.35, 11.867, 7.751], [10.364, 5.959, 12.539], [10.459, 4.013, 13.899], [10.755, 9.832, 3.744], [8.837, 0.95, 12.623], [12.482, 13.146, 1.63], [12.746, 1.864, 0.325], [5.222, 0.158, 7.749], [1.061, 7.724, 6.226], [5.842, 3.554, 7.374], [13.953, 2.417, 9.481], [12.175, 4.925, 2.922], [2.298, 8.031, 0.855], [8.713, 5.565, 4.923], [0.984, 2.861, 12.707], [6.826, 6.578, 5.914], [13.866, 5.65, 14.171], [1.661, 2.338, 6.224], [10.652, 0.11, 11.411], [6.152, 8.038, 1.448], [9.481, 7.915, 9.328], [13.749, 8.824, 5.979], [0.218, 13.111, 10.882], [7.766, 7.065, 14.681], [7.39, 1.694, 1.253], [5.765, 7.741, 8.752], [6.27, 11.485, 0.341], [10.287, 13.389, 0.781], [11.658, 5.814, 7.016], [3.484, 5.635, 4.517], [4.448, 1.062, 13.149], [9.691, 13.747, 9.604], [10.615, 11.545, 12.82], [10.163, 11.133, 7.128], [13.165, 6.175, 8.734], [7.152, 2.713, 10.687], [14.414, 13.376, 6.092], [7.234, 10.407, 11.697], [6.662, 0.978, 3.356]]}}, "structure_relaxed_by_dft": {"cubic_cell_side_angstrom": 14.673, "positions_angstrom": {"Ge": [[0.551, 5.71, 7.561], [12.603, 0.643, 2.372], [12.312, 4.193, 0.604], [4.304, 8.359, 14.607], [1.512, 14.347, 3.197], [8.684, 10.066, 9.836], [12.242, 7.228, 13.381], [6.107, 0.217, 14.537]], "In": [[3.4, 2.761, 2.425], [5.002, 9.145, 11.0], [2.415, 5.477, 0.392], [3.52, 4.23, 6.584], [0.973, 5.553, 3.919], [4.862, 3.528, 13.37]], "Se": [[2.786, 10.408, 10.429], [13.242, 8.573, 11.697], [7.194, 4.139, 12.413], [8.825, 12.7, 2.482], [4.435, 8.859, 4.073], [5.04, 13.226, 1.193], [1.853, 11.564, 0.988], [4.206, 13.258, 10.769], [7.328, 6.762, 9.95], [6.525, 8.702, 5.301], [4.587, 12.654, 8.53], [2.185, 14.486, 10.601], [4.449, 10.607, 13.73], [9.782, 9.53, 13.64], [8.286, 4.764, 2.798], [7.971, 11.222, 7.872], [14.385, 1.119, 3.867], [13.479, 10.103, 7.88], [2.425, 5.139, 8.783], [14.298, 13.264, 13.18], [0.228, 11.155, 14.046], [2.668, 0.483, 1.31], [0.77, 7.574, 11.821], [9.245, 6.575, 1.552], [1.736, 8.35, 9.886], [11.513, 8.744, 0.391], [0.577, 12.183, 2.888], [5.337, 2.693, 4.181], [11.245, 3.554, 7.074], [4.825, 4.562, 1.062], [3.142, 14.182, 5.022], [2.544, 4.627, 12.479], [13.882, 3.629, 11.474], [4.661, 7.075, 12.663], [7.696, 13.654, 13.232], [10.071, 9.04, 5.795], [8.909, 1.005, 8.075], [10.917, 10.844, 10.357], [4.748, 11.128, 3.717], [5.875, 4.074, 9.45], [8.789, 10.353, 2.518], [7.371, 14.579, 6.713], [11.443, 2.849, 9.248], [3.234, 11.915, 5.45], [14.655, 3.934, 5.911], [10.811, 13.905, 5.072], [13.487, 6.819, 3.065], [12.237, 14.404, 6.868], [10.712, 1.179, 3.736], [1.018, 3.819, 1.881], [0.283, 11.926, 7.774], [10.324, 6.049, 12.537], [10.475, 4.025, 13.771], [10.738, 9.72, 3.672], [8.901, 1.021, 12.702], [12.413, 13.064, 1.593], [12.655, 1.843, 0.295], [5.233, 0.096, 7.667], [1.1, 7.668, 6.182], [5.952, 3.43, 7.222], [13.721, 2.245, 9.486], [12.104, 4.95, 2.911], [2.181, 7.989, 0.906], [8.702, 5.571, 4.931], [1.0, 2.759, 12.644], [6.748, 6.459, 5.916], [13.849, 5.645, 14.144], [1.715, 2.347, 6.195], [10.638, 0.181, 11.344], [6.058, 7.976, 1.494], [9.283, 7.824, 9.165], [13.713, 8.791, 5.966], [0.295, 13.141, 10.938], [7.627, 6.978, 14.611], [7.397, 1.734, 1.219], [5.507, 7.692, 8.846], [6.308, 11.433, 0.284], [10.229, 13.328, 0.697], [11.787, 5.932, 7.008], [3.532, 5.65, 4.415], [4.372, 1.034, 13.17], [9.566, 13.849, 9.56], [10.572, 11.481, 12.615], [10.175, 11.033, 7.069], [13.246, 6.182, 8.794], [7.306, 2.563, 10.677], [14.296, 13.472, 6.146], [7.239, 10.371, 11.627], [6.753, 1.011, 3.365]]}}, "run_times": ["melt and quench on a learned NEP in LAMMPS, and an anneal on PET-MAD-S 1.6, 6 runs (97 to 103 atoms): 641 to 1,100 s each on 4 vCPUs (AMD EPYC, Intel Xeon).", "r²SCAN+rVV10 relaxation in VASP, 6 runs (97 to 103 atoms): 801 to 2,642 s each on 16 vCPUs (AMD EPYC).", "r²SCAN response to a field in VASP, 3 runs (97 to 102 atoms): 1,431 to 3,321 s each on 16 vCPUs (AMD EPYC, Intel Xeon).", "r²SCAN+rVV10 force constants in VASP, 3 runs (97 to 102 atoms): 433 to 853 s each on 16 vCPUs (AMD EPYC, Intel Xeon).", "r²SCAN+rVV10 elastic constants in VASP, 5 runs (97 to 102 atoms): 690 to 1,721 s each on 16 vCPUs (AMD EPYC, Intel Xeon).", "HSE06 levels in VASP, 4 runs (97 to 102 atoms): 213 to 266 s each on 16 vCPUs (AMD EPYC, Intel Xeon).", "r²SCAN optical spectrum in VASP, 4 runs (97 to 102 atoms): 464 to 850 s each on 16 vCPUs (AMD EPYC).", "r²SCAN response to a field in VASP, with no result: 69 s on 16 vCPUs (Intel Xeon).", "r²SCAN+rVV10 elastic constants in VASP, with no result: 1,010 s on 16 vCPUs (AMD EPYC)."]}